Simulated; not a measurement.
{"formula": "Zn2Si2As3P", "space_group": "C2", "property": "quasiparticle band gap", "method": {"name": "G₀W₀ from r²SCAN, without phonons or spin–orbit coupling, but for the values that name the coupling", "program": "dft", "known_error": "In our tests on 44 semiconductors without heavy atoms, none an oxide, G₀W₀ from r²SCAN missed the measured band gap by 0.15 eV on average, and was more often too wide."}, "notes": ["Those differ slightly, which adds to the error of any difference between the runs, and can by itself fail a check.", "For the gap with spin–orbit coupling, each band edge is moved as the coupling moves it in r²SCAN.", "The DFT code gives the quasiparticle levels, and our own scripts extrapolate them in plane waves and k-points and interpolate them onto a denser mesh of k-points.", "Coordinates of k are in the reciprocal axes of the conventional cell."], "caution": "Some of these results are doubtful; see the notes after them.", "structure": {"cell": {"a": 12.112, "b": 5.557, "c": 5.537, "beta": 116.85}, "sites": [["Zn", "4c", 0.1212, 0, 0.8621], ["Si", "4c", 0.1232, 0.514, 0.3786], ["As", "2a", 0, 0.2726, 0], ["As", "4c", 0.2499, 0.7599, 0.2611], ["P", "2b", 0, 0.74, 0.5]], "relaxed_in": "r²SCAN", "starting_structure": "a calculated one from the Materials Project"}, "values": {"band_gap_eV": 1.95, "gap_type": "direct, or nearly so", "valence_top_at": "Γ", "conduction_bottom_at": "Γ", "least_direct_gap_eV": 1.95, "numerical_error_eV": 0.06, "quasiparticle_weight_at_valence_top": 0.78, "quasiparticle_weight_at_conduction_bottom": 0.8, "gap_between_the_same_states_in_r²SCAN_eV": 1.43, "gap_between_the_same_states_with_bare_exchange_eV": 6.6, "band_gap_with_spin_orbit_eV": 1.9, "least_direct_gap_with_spin_orbit_eV": 1.9}, "ground_state": {"method": "r²SCAN", "program": "dft", "energy_above_hull_meV_per_atom": 4, "band_gap_eV": 1.43, "magnetic_order": "none"}, "notes_on_the_results": {"notes": ["Other k-points, in another valley or along a flat band, lie so near an edge in energy that whether the gap is direct is too close to tell. Taken at face value, the conduction band is 0.03 eV higher at a point near k = (1.12, 0, −0.13) than at Γ.", "On 72 k-points, with the screening and the empty bands cut off at 100 eV, G₀W₀'s gap is an unconverged 1.74 eV. Extrapolating the mesh, from 32 and 72 points, changes that by +0.02 eV. Extrapolating the basis, by runs with harder PAW files and cutoffs of up to 260 eV on a coarser mesh, and by a remainder that is fitted to higher cutoffs in small cells, changes it by +0.19 eV. The numerical error is about ±0.06 eV, mostly from the basis."]}, "run_times": {"this_property": ["G₀W₀@r²SCAN quasiparticle energies with their ground state, 2 runs (8 atoms, 419 bands, 100 eV screening cutoff): 7 s (4 k-points) and 37 s (32 k-points) on 4 vCPUs (AMD EPYC).", "G₀W₀@r²SCAN quasiparticle energies with their ground state (8 atoms, 72 k-points, 419 bands, 100 eV screening cutoff): 66 s on 16 vCPUs (AMD EPYC).", "G₀W₀@r²SCAN quasiparticle energies with their ground state, 3 runs (8 atoms, 4 k-points): from 32 s (455 bands, 105 eV screening cutoff) to 6.5 min (1,632 bands, 260 eV screening cutoff) on 4 vCPUs (AMD EPYC), summing to 8.4 min.", "r²SCAN single point with band energies (8 atoms, 60 k-points, bands at 29 k-points): 14 s on 4 vCPUs (AMD EPYC).", "r²SCAN+SOC single point with band energies (8 atoms, 60 k-points, with a search for the band edges over many further k-points): 21 s on 16 vCPUs (Intel Xeon).", "Together these used 61 vCPU-minutes."]}}